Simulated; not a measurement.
{"formula": "W2MoNiB3", "space_group": "Cmcm", "property": "plasma frequency and Fermi velocity", "method": {"name": "r²SCAN", "program": "The DFT code and BoltzTraP2 26.3.1", "known_error": "In our tests on 28 metals, its plasma frequencies missed the measured ones by 13% in the median and were mostly too high, most of all in the magnets Fe and FeSn, at 1.7 and 2.6 times the measured."}, "notes": ["BoltzTraP2 interpolated the bands from 620 irreducible k-points. The sums over the Fermi surface are at 300 K, without spin–orbit coupling. The plasma frequency is Drude's, unscreened. All electrons are taken to have one mean free path λ, which isn't calculated. Correlations that make electrons heavier are left out."], "values": {"plasma_frequency_eV": 4.05, "rms_fermi_velocity_1e5_m_per_s": 4.71, "resistivity_times_mean_free_path_1e-16_ohm_m2": 15.2, "lowest_plasma_frequency_eV": 3.78, "highest_plasma_frequency_eV": 4.23, "resistivity_times_mean_free_path_along_best_axis_1e-16_ohm_m2": 13.8, "resistivity_times_mean_free_path_along_worst_axis_1e-16_ohm_m2": 16.1}, "structure": {"cell": {"a": 3.189, "b": 8.395, "c": 10.723}, "sites": [["W", "8f", 0, 0.2877, 0.1079], ["Mo", "4c", 0, 0.0011, 0.25], ["Ni", "4a", 0, 0, 0], ["B", "4c", 0, 0.7081, 0.25], ["B", "8f", 0, 0.4122, 0.6035]], "relaxed_in": "r²SCAN", "starting_structure": "a calculated one, made by putting other elements into a structure from the Materials Project or the Crystallography Open Database and relaxing it with the learned potential PET-OMat"}, "ground_state": {"method": "r²SCAN", "program": "dft", "energy_above_hull_meV_per_atom": 8, "magnetic_order": "none"}, "notes_on_the_results": {"notes": ["The plasma frequency is 4.23 eV along b, 4.14 along c and 3.78 along a, with a root mean square of 4.05. On their own k-mesh, these sums have 0.29 states per eV and atom at the Fermi level.", "The resistivity times λ is 13.8 × 10⁻¹⁶ Ω m² along b, 15.7 along a and 16.1 along c, with a harmonic mean of 15.2."]}, "run_times": {"this_property": ["r²SCAN single point with band energies, 5 runs (14 atoms, 324 k-points): from 10 s (bands at 96 k-points) to 31 s (bands at 620 k-points) on 16 vCPUs (AMD EPYC), summing to 90 s.", "BoltzTraP2, band interpolation and Boltzmann transport, 3 runs (14 atoms): from 6 s (9 bands, 96 irreducible k-points) to 7 s (10 bands, 620 irreducible k-points) on 4 vCPUs (AMD EPYC), summing to 19 s.", "Together these used 25 vCPU-minutes."]}}